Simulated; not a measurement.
{"material": "AgNbO₃/KNb₀.₅Sb₀.₅O₃ on SrTiO₃(001)", "family": "junctions of perovskite oxides", "design": {"substrate": "SrTiO3", "face": "001", "first": "AgNbO3", "second": "KNb0.5Sb0.5O3"}, "junction": "AgNbO₃/KNb₀.₅Sb₀.₅O₃ on SrTiO₃(001)", "structure": "perovskite", "substrate": "SrTiO₃", "face": "(001)", "method": {"program": "dft", "version": "0.2.0 for most permittivities and relaxations of superlattices", "settings": "PAW at 520 eV. Each layer is relaxed in r²SCAN as a strained bulk crystal. Its band edges are those of a dielectric-dependent hybrid, which is PBE0 with its share of exact exchange set once to the inverse of the layer's electronic permittivity in r²SCAN. r²SCAN adds the shifts from a finer k-mesh and from spin–orbit coupling. The potentials at the atoms of an r²SCAN superlattice line up the two layers, whose middles are held while the interfaces relax, and the barriers are the mean of its two interfaces'."}, "check_against_measurements": {"summary": "The barrier for holes was compared with five measured junctions (Schafranek et al., 2011; Treske et al., 2015; Baniecki et al., 2017; Kim et al., 2019; Hoffmann et al., 2026), which are too few for a verdict. Two of the five are photoemission values that their authors think 0.3 and 0.4 eV too small, and two more junctions were left out since laboratories disagree. Its mean error was 0.58 eV in a value, more than the measured values' mean size of 0.34 eV, and 0.43 eV in a change between two junctions, which beats predicting no change (0.73 eV) only through one of the five. Two barriers calculated as 1.1 eV were measured as 0.16 and 0.30 eV, and one calculated as −0.54 eV as 0.15 eV. HSE06, which hadn't been chosen beforehand, did better on the same five, with 0.37 eV in a value and 0.16 eV in a change. The barrier for electrons did worse than predicting no change, with a mean error of 1.2 eV on six junctions, whose values were derived from valence offsets and gaps, or from tunnelling fits that their authors call underestimates (Kim et al., 2017 and 2019; Cho et al., 2021). Alloys and the gaps are unchecked.", "properties": {"barrier for holes": {"bar": "missed, with too few cases, an error in a change of 0.43 eV, against a bar of 0.35 and 0.73 for predicting no change, and an error in a value of 0.58 eV, against a bar of 0.17", "least_change_taken_as_resolved": "0.75 eV"}}, "failed": {"barrier for electrons": "an error in a change of 0.83 eV, against a bar of 0.13 and 0.27 for predicting no change"}}, "warnings": "An alloy is one small ordered cell, the interfaces are undoped, and the atoms don't vibrate. Whether a layer could be grown, or would relax its strain, separate or take another structure, is untested. Each bulk layer keeps a centre of inversion, so a ferroelectric is calculated unpolarised. The superlattice's free planes can polarise. In five junctions with a titanate, barring their moves in the plane changed the r²SCAN line-up by up to 0.05 eV. Relaxed in the DFT code's r²SCAN, eleven alloys' lattice constants lay from 0.1% below to 0.8% above the interpolated ones, so an alloy's strains can be out by that much. Two B cations in equal amounts are in rock-salt order, whose gap may be far from a random alloy's. The layers share an AO plane at one interface and a BO₂ plane at the other, and the barriers are the mean of the two. Those planes leave no charge even where the cations' valences differ, so any electron gas is left out.", "definitions": "The barrier for electrons is the second layer's conduction edge less the first's, and that for holes is the first's valence edge less the second's. Of the four methods, the last is the result, and the only one that the check against measurements speaks of. The substrate only sets the lattice in the plane. Strain is positive under tension, against a lattice that in an alloy is interpolated linearly between calculated ones.", "barriers_from_the_first_layer_into_the_second_eV": {"r²SCAN": {"electrons": 1.129, "holes": 0.787}, "HSE06": {"electrons": 1.185, "holes": 0.763}, "dielectric-dependent hybrid": {"electrons": 1.39, "holes": 1.326}, "that hybrid with spin–orbit coupling": {"electrons": 1.393, "holes": 1.383}}, "calculated_alignment": "straddling (type I)", "layers": [{"material": "AgNbO₃", "is_an_ordered_model_of_an_alloy": false, "strains_along_the_cell_vectors_in_the_plane_percent": [-0.56, -0.56], "principal_strains_in_the_plane_percent": [-0.56, -0.56], "strain_along_the_growth_percent": 0.52, "mean_bonds_A": {"Nb–O": 1.991}, "mean_B_O_B_angles_degrees": {"in the plane": 158.2, "across the plane": 163.7}, "electronic_permittivity_r2scan": 7.23, "share_of_exact_exchange": 0.138, "orbitals_of_the_edges_r2scan": {"valence": {"O 2p": 0.424, "Ag 4d": 0.575}, "conduction": {"Nb 4d": 0.999}}, "gap_eV": {"r²SCAN": 1.462, "HSE06": 2.469, "dielectric-dependent hybrid": 2.24, "that hybrid with spin–orbit coupling": 2.178}, "structure_before_relaxing_A": {"symbols": ["O", "O", "O", "O", "O", "O", "O", "O", "O", "O", "O", "O", "Nb", "Nb", "Nb", "Nb", "Ag", "Ag", "Ag", "Ag"], "cell": [[5.524, 0.0, 0.0], [0.0, 5.524, 0.0], [0.0, 0.0, 7.882423]], "positions": [[1.2429, 1.5191, -0.197059], [4.0049, 1.2429, 0.197059], [1.5191, 4.2811, -0.197059], [4.2811, 4.0049, 0.197059], [0.276202, 0.0, 1.970606], [2.485798, 2.762, 1.970606], [1.2429, 1.5191, 4.138271], [4.0049, 1.2429, 3.744152], [1.5191, 4.2811, 4.138271], [4.2811, 4.0049, 3.744152], [-0.276202, 0.0, 5.911817], [3.038202, 2.762, 5.911817], [0.0, 0.0, 0.0], [2.762, 2.762, 0.0], [0.0, 0.0, 3.941211], [2.762, 2.762, 3.941211], [2.762, 0.0, 1.970606], [0.0, 2.762, 1.970606], [2.762, 0.0, 5.911817], [0.0, 2.762, 5.911817]]}, "structure_after_relaxing_A": {"symbols": ["O", "O", "O", "O", "O", "O", "O", "O", "O", "O", "O", "O", "Nb", "Nb", "Nb", "Nb", "Ag", "Ag", "Ag", "Ag"], "cell": [[5.524, 0.0, 0.0], [0.0, 5.524, 0.0], [0.0, 0.0, 7.897162]], "positions": [[1.153519, 1.605676, 7.697595], [3.915519, 1.156324, 0.199567], [1.608481, 4.367676, 7.697595], [4.370481, 3.918324, 0.199567], [0.277247, 0.056653, 1.974291], [2.484753, 2.818653, 1.974291], [1.153519, 1.605676, 4.148148], [3.915519, 1.156324, 3.749014], [1.608481, 4.367676, 4.148148], [4.370481, 3.918324, 3.749014], [5.246753, -0.056653, 5.922872], [3.039247, 2.705347, 5.922872], [0.0, 0.0, -0.0], [2.762, 2.762, -0.0], [0.0, 0.0, 3.948581], [2.762, 2.762, 3.948581], [2.760352, -0.04939, 1.974291], [0.001648, 2.71261, 1.974291], [2.763648, 0.04939, 5.922872], [-0.001648, 2.81139, 5.922872]]}}, {"material": "KNb₀.₅Sb₀.₅O₃", "is_an_ordered_model_of_an_alloy": true, "strains_along_the_cell_vectors_in_the_plane_percent": [-1.87, -1.87], "principal_strains_in_the_plane_percent": [-1.87, -1.87], "strain_along_the_growth_percent": 0.66, "mean_bonds_A": {"Nb–O": 1.971, "Sb–O": 1.968}, "mean_B_O_B_angles_degrees": {"in the plane": 179.9, "across the plane": 180.0}, "electronic_permittivity_r2scan": 4.39, "share_of_exact_exchange": 0.228, "orbitals_of_the_edges_r2scan": {"valence": {"O 2p": 1.0}, "conduction": {"O 2s": 0.216, "O 2p": 0.115, "Nb 4d": 0.332, "Sb 5s": 0.332}}, "gap_eV": {"r²SCAN": 3.378, "HSE06": 4.417, "dielectric-dependent hybrid": 4.957, "that hybrid with spin–orbit coupling": 4.954}, "structure_before_relaxing_A": {"symbols": ["O", "O", "O", "O", "O", "O", "O", "O", "O", "O", "O", "O", "Nb", "Sb", "Sb", "Nb", "K", "K", "K", "K"], "cell": [[5.524, 0.0, 0.0], [0.0, 5.524, 0.0], [0.0, 0.0, 8.05044]], "positions": [[1.2429, 1.5191, -0.201276], [4.0049, 1.2429, 0.201276], [1.5191, 4.2811, -0.201276], [4.2811, 4.0049, 0.201276], [0.276179, 0.0, 2.01261], [2.485821, 2.762, 2.01261], [1.2429, 1.5191, 4.226496], [4.0049, 1.2429, 3.823944], [1.5191, 4.2811, 4.226496], [4.2811, 4.0049, 3.823944], [-0.276179, 0.0, 6.03783], [3.038179, 2.762, 6.03783], [0.0, 0.0, 0.0], [2.762, 2.762, 0.0], [0.0, 0.0, 4.02522], [2.762, 2.762, 4.02522], [2.762, 0.0, 2.01261], [0.0, 2.762, 2.01261], [2.762, 0.0, 6.03783], [0.0, 2.762, 6.03783]]}, "structure_after_relaxing_A": {"symbols": ["O", "O", "O", "O", "O", "O", "O", "O", "O", "O", "O", "O", "Nb", "Sb", "Sb", "Nb", "K", "K", "K", "K"], "cell": [[5.524, 0.0, 0.0], [0.0, 5.524, 0.0], [-0.00164, 0.0, 8.012578]], "positions": [[1.379662, 1.382944, 8.012731], [4.141054, 1.381322, -0.000164], [1.381306, 4.142678, 8.012742], [4.142698, 4.141056, -0.000153], [0.000205, 1.4e-05, 2.004129], [2.760975, 2.762014, 2.00216], [1.378234, 1.380678, 4.006125], [4.142482, 1.379056, 4.006442], [1.379879, 4.144944, 4.006136], [4.144126, 4.143322, 4.006453], [5.522155, -1.4e-05, 6.008449], [2.761385, 2.761986, 6.010418], [-0.0, 0.0, 0.0], [2.762, 2.762, -0.0], [-0.00082, 0.0, 4.006289], [2.76118, 2.762, 4.006289], [2.762148, 0.000395, 2.003129], [-0.000968, 2.762395, 2.00316], [2.760212, -0.000395, 6.009449], [-0.000672, 2.761605, 6.009417]]}}], "superlattice": {"thicknesses_A": {"AgNbO₃": 21.7, "KNb₀.₅Sb₀.₅O₃": 26.0}, "atoms_held": [1, 3, 6, 8, 11, 14, 17, 20, 23, 26, 29, 31, 34, 36, 39, 42, 45, 48, 51, 53, 56, 59, 63, 66, 70, 73, 76, 79, 82, 85, 89, 92, 95, 98, 102, 105, 108, 111, 115, 118], "structure_before_relaxing_A": {"symbols": ["O", "O", "O", "O", "O", "O", "O", "O", "O", "O", "O", "O", "O", "O", "O", "O", "O", "O", "O", "O", "O", "O", "O", "O", "O", "O", "O", "O", "O", "O", "O", "O", "O", "Nb", "Nb", "Nb", "Nb", "Nb", "Nb", "Nb", "Nb", "Nb", "Nb", "Nb", "Ag", "Ag", "Ag", "Ag", "Ag", "Ag", "Ag", "Ag", "Ag", "Ag", "Ag", "O", "O", "O", "O", "O", "O", "O", "O", "O", "O", "O", "O", "O", "O", "O", "O", "O", "O", "O", "O", "O", "O", "O", "O", "O", "O", "O", "O", "O", "O", "O", "O", "O", "O", "O", "O", "O", "O", "O", "Nb", "Nb", "Nb", "Sb", "Sb", "Sb", "Sb", "Sb", "Sb", "Sb", "Nb", "Nb", "Nb", "K", "K", "K", "K", "K", "K", "K", "K", "K", "K", "K", "K", "K"], "cell": [[5.524, 0.0, 0.0], [0.0, 5.524, 0.0], [-0.00533, 0.0, 47.758074]], "positions": [[1.148189, 1.605676, 47.558507], [1.153519, 1.605676, 7.697595], [1.153519, 1.605676, 15.594757], [3.915519, 1.156324, 8.096729], [3.915519, 1.156324, 15.993891], [1.603151, 4.367676, 47.558507], [1.608481, 4.367676, 7.697595], [1.608481, 4.367676, 15.594757], [4.370481, 3.918324, 8.096729], [4.370481, 3.918324, 15.993891], [0.277247, 0.056653, 1.974291], [0.277247, 0.056653, 9.871453], [0.277247, 0.056653, 17.768615], [2.484753, 2.818653, 1.974291], [2.484753, 2.818653, 9.871453], [2.484753, 2.818653, 17.768615], [1.153519, 1.605676, 4.148148], [1.153519, 1.605676, 12.04531], [1.153519, 1.605676, 19.942472], [3.915519, 1.156324, 3.749014], [3.915519, 1.156324, 11.646176], [3.915519, 1.156324, 19.543338], [1.608481, 4.367676, 4.148148], [1.608481, 4.367676, 12.04531], [1.608481, 4.367676, 19.942472], [4.370481, 3.918324, 3.749014], [4.370481, 3.918324, 11.646176], [4.370481, 3.918324, 19.543338], [5.246753, 5.467347, 5.922872], [5.246753, 5.467347, 13.820034], [3.039247, 2.705347, 5.922872], [3.039247, 2.705347, 13.820034], [3.039247, 2.705347, 21.717196], [0.0, 0.0, -0.0], [0.0, 0.0, 7.897162], [0.0, 0.0, 15.794324], [2.762, 2.762, 7.897162], [2.762, 2.762, 15.794324], [0.0, 0.0, 3.948581], [0.0, 0.0, 11.845743], [0.0, 0.0, 19.742905], [2.762, 2.762, 3.948581], [2.762, 2.762, 11.845743], [2.762, 2.762, 19.742905], [2.760352, 5.47461, 1.974291], [2.760352, 5.47461, 9.871453], [2.760352, 5.47461, 17.768615], [0.001648, 2.71261, 1.974291], [0.001648, 2.71261, 9.871453], [0.001648, 2.71261, 17.768615], [2.763648, 0.04939, 5.922872], [2.763648, 0.04939, 13.820034], [5.522352, 2.81139, 5.922872], [5.522352, 2.81139, 13.820034], [-0.001648, 2.81139, 21.717196], [1.380892, 1.382944, 23.720493], [1.379252, 1.382944, 31.733071], [1.377612, 1.382944, 39.745649], [4.140644, 1.381322, 23.720176], [4.139004, 1.381322, 31.732754], [4.137364, 1.381322, 39.745332], [4.135724, 1.381322, 47.75791], [1.382536, 4.142678, 23.720504], [1.380896, 4.142678, 31.733082], [1.379256, 4.142678, 39.74566], [4.142288, 4.141056, 23.720187], [4.140648, 4.141056, 31.732765], [4.139008, 4.141056, 39.745343], [4.137368, 4.141056, 47.757921], [-0.000205, 1.4e-05, 25.724469], [-0.001845, 1.4e-05, 33.737047], [-0.003485, 1.4e-05, 41.749625], [2.760565, 2.762014, 25.7225], [2.758925, 2.762014, 33.735078], [2.757285, 2.762014, 41.747656], [1.377824, 1.380678, 27.726465], [1.376184, 1.380678, 35.739043], [1.374544, 1.380678, 43.751621], [4.142072, 1.379056, 27.726782], [4.140432, 1.379056, 35.73936], [4.138792, 1.379056, 43.751938], [1.379469, 4.144944, 27.726476], [1.377829, 4.144944, 35.739054], [1.376189, 4.144944, 43.751632], [4.143716, 4.143322, 27.726793], [4.142076, 4.143322, 35.739371], [4.140436, 4.143322, 43.751949], [-0.000615, 5.523986, 21.716211], [-0.002255, 5.523986, 29.728789], [-0.003895, 5.523986, 37.741367], [5.518465, 5.523986, 45.753945], [2.760975, 2.761986, 29.730758], [2.759335, 2.761986, 37.743336], [2.757695, 2.761986, 45.755914], [-0.00041, 0.0, 23.72034], [-0.00205, 0.0, 31.732918], [-0.00369, 0.0, 39.745496], [2.76159, 2.762, 23.72034], [2.75995, 2.762, 31.732918], [2.75831, 2.762, 39.745496], [2.762, 2.762, 0.0], [-0.00123, 0.0, 27.726629], [-0.00287, 0.0, 35.739207], [-0.00451, 0.0, 43.751785], [2.76077, 2.762, 27.726629], [2.75913, 2.762, 35.739207], [2.75749, 2.762, 43.751785], [2.761738, 0.000395, 25.723469], [2.760098, 0.000395, 33.736047], [2.758458, 0.000395, 41.748625], [-0.001378, 2.762395, 25.7235], [-0.003018, 2.762395, 33.736078], [-0.004658, 2.762395, 41.748656], [2.761442, 5.523605, 21.717211], [2.759802, 5.523605, 29.729789], [2.758162, 5.523605, 37.742367], [2.756522, 5.523605, 45.754945], [-0.001082, 2.761605, 29.729757], [-0.002722, 2.761605, 37.742335], [-0.004362, 2.761605, 45.754913]]}, "structure_after_relaxing_A": {"symbols": ["O", "O", "O", "O", "O", "O", "O", "O", "O", "O", "O", "O", "O", "O", "O", "O", "O", "O", "O", "O", "O", "O", "O", "O", "O", "O", "O", "O", "O", "O", "O", "O", "O", "Nb", "Nb", "Nb", "Nb", "Nb", "Nb", "Nb", "Nb", "Nb", "Nb", "Nb", "Ag", "Ag", "Ag", "Ag", "Ag", "Ag", "Ag", "Ag", "Ag", "Ag", "Ag", "O", "O", "O", "O", "O", "O", "O", "O", "O", "O", "O", "O", "O", "O", "O", "O", "O", "O", "O", "O", "O", "O", "O", "O", "O", "O", "O", "O", "O", "O", "O", "O", "O", "O", "O", "O", "O", "O", "O", "Nb", "Nb", "Nb", "Sb", "Sb", "Sb", "Sb", "Sb", "Sb", "Sb", "Nb", "Nb", "Nb", "K", "K", "K", "K", "K", "K", "K", "K", "K", "K", "K", "K", "K"], "cell": [[5.524, 0.0, 0.0], [0.0, 5.524, 0.0], [-0.00533, 0.0, 47.758074]], "positions": [[1.272709, 1.489117, 47.671791], [1.153519, 1.605676, 7.697595], [1.135259, 1.61686, 15.595761], [3.915519, 1.156324, 8.096729], [3.865584, 1.112593, 15.952876], [1.465478, 4.241056, 47.665129], [1.608481, 4.367676, 7.697595], [1.619985, 4.373908, 15.631387], [4.370481, 3.918324, 8.096729], [4.40536, 3.883498, 15.997967], [0.195681, 0.022719, 1.984643], [0.277247, 0.056653, 9.871453], [0.208828, 0.09252, 17.763526], [2.545969, 2.795027, 1.973774], [2.484753, 2.818653, 9.871453], [2.543991, 2.741368, 17.764895], [1.133158, 1.615102, 4.126341], [1.153519, 1.605676, 12.04531], [1.158698, 1.605194, 19.941582], [3.871951, 1.108195, 3.78401], [3.915519, 1.156324, 11.646176], [3.919058, 1.154806, 19.6241], [1.632008, 4.377661, 4.127658], [1.608481, 4.367676, 12.04531], [1.616278, 4.384055, 19.756682], [4.418833, 3.869001, 3.78108], [4.370481, 3.918324, 11.646176], [4.374481, 3.908288, 19.630624], [5.26043, 5.453031, 5.929041], [5.246753, 5.467347, 13.820034], [3.022604, 2.697477, 5.918263], [3.039247, 2.705347, 13.820034], [2.902118, 2.802863, 21.738992], [0.021712, 0.010689, 0.008049], [0.0, 0.0, 7.897162], [-0.040386, 0.145684, 15.792352], [2.762, 2.762, 7.897162], [2.792778, 2.901327, 15.790999], [-0.032603, 0.141797, 3.956051], [0.0, 0.0, 11.845743], [-0.116976, 0.000271, 19.731883], [2.804169, 2.902869, 3.949817], [2.762, 2.762, 11.845743], [2.631247, 2.805263, 19.746775], [2.730074, 5.536552, 1.956345], [2.760352, 5.47461, 9.871453], [2.687246, 5.57028, 17.767658], [0.036204, 2.775846, 1.95417], [0.001648, 2.71261, 9.871453], [0.008634, 2.752719, 17.7933], [2.730364, 0.092884, 5.931796], [2.763648, 0.04939, 13.820034], [5.560237, 2.858248, 5.930845], [5.522352, 2.81139, 13.820034], [-0.053488, 2.768575, 21.751521], [1.365212, 1.399575, 23.66591], [1.379252, 1.382944, 31.733071], [1.378337, 1.385278, 39.742111], [4.133228, 1.384169, 23.75353], [4.139004, 1.381322, 31.732754], [4.137902, 1.384979, 39.749427], [4.022243, 1.280034, 47.859461], [1.376108, 4.148566, 23.70316], [1.380896, 4.142678, 31.733082], [1.378457, 4.144647, 39.741909], [4.128815, 4.155321, 23.793047], [4.140648, 4.141056, 31.732765], [4.138003, 4.144711, 39.749144], [4.232001, 4.046826, 47.852233], [0.023152, 0.013569, 25.73598], [-0.001845, 1.4e-05, 33.737047], [0.007699, 0.004862, 41.749778], [2.730796, 2.753882, 25.725415], [2.758925, 2.762014, 33.735078], [2.746401, 2.768488, 41.747317], [1.37667, 1.382411, 27.745424], [1.376184, 1.380678, 35.739043], [1.377474, 1.387293, 43.76801], [4.140316, 1.382774, 27.726299], [4.140432, 1.379056, 35.73936], [4.141443, 1.392251, 43.728186], [1.37663, 4.145914, 27.737849], [1.377829, 4.144944, 35.739054], [1.372807, 4.149733, 43.770419], [4.139817, 4.146111, 27.719125], [4.142076, 4.143322, 35.739371], [4.134732, 4.156061, 43.730797], [-0.080656, 5.463263, 21.727491], [-0.007471, 5.523254, 29.731492], [-0.003895, 5.523986, 37.741367], [5.463317, 5.535631, 45.750668], [2.763318, 2.764843, 29.733217], [2.759335, 2.761986, 37.743336], [2.81288, 2.765991, 45.76031], [-0.019018, -0.000266, 23.72822], [-0.00205, 0.0, 31.732918], [-0.002464, 0.002793, 39.745934], [2.75639, 2.770047, 23.726013], [2.75995, 2.762, 31.732918], [2.758058, 2.764906, 39.744588], [2.757778, 2.769714, 0.001952], [-0.003245, 0.002406, 27.731441], [-0.00287, 0.0, 35.739207], [-0.005962, 0.009192, 43.753134], [2.75531, 2.763224, 27.731909], [2.75913, 2.762, 35.739207], [2.762542, 2.770626, 43.748605], [2.754599, 0.00456, 25.735143], [2.760098, 0.000395, 33.736047], [2.757815, 0.006093, 41.747447], [-0.006058, 2.765069, 25.727105], [-0.003018, 2.762395, 33.736078], [-0.003435, 2.76782, 41.747418], [2.721315, 5.562273, 21.770624], [2.759405, 5.524931, 29.732466], [2.758162, 5.523605, 37.742367], [2.758831, 5.540225, 45.74518], [-0.003613, 2.763134, 29.732111], [-0.002722, 2.761605, 37.742335], [-0.004683, 2.781505, 45.742882]]}}, "run_times": ["r²SCAN relaxation of a strained layer in the DFT code, 4 runs (20 atoms): 20 to 35 s each on 16 vCPUs (AMD EPYC).", "r²SCAN bands and permittivity of a strained layer in the DFT code, 2 runs (20 atoms): 57 to 76 s each on 16 vCPUs (AMD EPYC).", "r²SCAN, HSE06, dielectric-dependent hybrid and spin–orbit levels of a strained layer in the DFT code, 2 runs (20 atoms): 115 to 160 s each on 16 vCPUs (AMD EPYC, Intel Xeon).", "r²SCAN relaxation of the superlattice (120 atoms): 416 s on 16 vCPUs (Intel Xeon)."]}